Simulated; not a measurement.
{"formula": "Ba6Sb2PBr3", "space_group": "C2/m", "property": "Bader charges", "method": {"name": "r²SCAN+rVV10, with Bader's analysis of the density", "program": "our DFT code", "known_error": "In our tests on over 100 crystals, our DFT code's and VASP's mean charges of an element differed by 0.01 e in the median, and by about 0.3 e at most, in perchlorates, where our DFT code's match a calculation with all the electrons."}, "notes": ["A Bader charge is not an oxidation state: in a salt it's usually smaller, and in an alloy it also counts how the atoms share the space.", "Our own script averages the atoms' charges, and gives any maximum of the density on a bond between two like atoms of a non-metal or metalloid to those atoms.", "The values leave out spin–orbit coupling.", "The remaining notes are on the crystal's structure and ground state.", "Without spin–orbit coupling, a narrow gap in r²SCAN+rVV10 of a compound of Sb, Te, Hg or Tl can be too wide as well as too narrow."], "values": {"mean_charges_e": {"Ba": 1.36, "Sb": -1.83, "P": -1.91, "Br": -0.86}, "mean_basin_volumes_Å3": {"Ba": 30.9, "Sb": 57.8, "P": 45.2, "Br": 45.1}}, "structure": {"cell": {"a": 8.479, "b": 14.684, "c": 8.234, "beta": 110.12}, "sites": [["Ba", "4i", 0.2414, 0, 0.7744], ["Ba", "8j", 0.2349, 0.1586, 0.2287], ["Sb", "4g", 0, 0.333, 0], ["P", "2a", 0, 0, 0], ["Br", "2d", 0, 0.5, 0.5], ["Br", "4h", 0, 0.1668, 0.5]], "relaxed_in": "r²SCAN+rVV10", "starting_structure": "a calculated one from the Alexandria database"}, "ground_state": {"method": "r²SCAN+rVV10", "program": "our DFT code", "energy_above_hull_meV_per_atom": 27, "magnetic_order": "none"}, "run_times": {"this_property": ["Our DFT code, r²SCAN+rVV10 single point with Bader charges (12 atoms, 100 k-points): 22 s on 16 vCPUs (Intel Xeon)."]}}